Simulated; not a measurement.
{"formula": "PbUNbO6", "space_group": "P-31c", "property": "relaxed structure and formation energy", "method": {"name": "r²SCAN+U (U = 1 eV on uranium)", "program": "dft", "known_error": "On oxides and halides of Ce and uranium in our tests, it missed measured formation enthalpies by 0.04 eV per atom on average."}, "notes": ["A learned potential took the relaxation's first steps, and DFT finished it. No distortion of lower symmetry was looked for, except any that an order of spins or orbitals brings, so the crystal may be unstable against one.", "The values with spin–orbit coupling rest on a further run, with no atom moved and the spins started along c. All the others leave it out. Without spin–orbit coupling, the formation energy of a compound of Pb or Bi is probably too low.", "The hull is built from a list of measured and predicted phases of these elements, in the same method. Most of those were relaxed by a learned potential and then loosely by DFT, which in a few left the potential's cell as it was.", "The energies of the metals with a U, and of O₂, F₂ and Cl₂, each have a shift that is fitted to measured formation enthalpies.", "Our list of phases has no other structure of this formula, so none was compared.", "The moments on uranium are the spins alone, without the orbital moment, which opposes the spin and is usually as large or larger. The real moments on uranium, and their order, may be quite different, or they may vanish.", "Uranium has no stable isotope, so this crystal is radioactive.", "The formation energy isn't corrected for spin–orbit coupling.", "In our tests on UO₂, CeO₂ and CeF₃, the gap in r²SCAN+U was about 1 to 3 eV too narrow (against the measured gaps in Chen and Kaltsoyannis, J. Phys. Chem. C 126, 11426, 2022; Lukens et al., Chemical Science, 2023; and Itoh et al., Journal of Luminescence, 2009).", "With spin–orbit coupling a gap in r²SCAN+U is usually too narrow, so it needn't be nearer the real one than the gap without.", "r²SCAN+U can choose the wrong magnetic order, or give one to a crystal that really has none."], "caution": "Some of these results are doubtful; see the notes after them.", "values": {"formation_energy_eV_per_atom": -2.82, "energy_above_hull_meV_per_atom": 49, "band_gap_eV": 2.0, "gap_is_direct": false, "least_direct_gap_eV": 2.08, "density_g_per_cm3": 7.48, "volume_Å3_per_atom": 15.65, "magnetic_order": "ferromagnetic", "kind_of_order_is_decided_in_this_method": false, "net_moment_μB_per_formula_unit": 1.0, "band_gap_with_spin_orbit_eV": 1.78, "dimensions_of_bonding": 3, "is_polar": false, "nearest_neighbours_Å": {"Nb–O": 2.0, "U–O": 2.15, "Pb–O": 2.58}, "neighbours": {"Pb": "6 O at 2.58 Å [PbO₆ octahedron]", "U": "6 O at 2.15 Å [UO₆ octahedron, angles 74 to 97°]", "Nb": "6 O at 2.00 Å [NbO₆ octahedron, angles 81 to 94°]", "O": "1 Nb at 2.00 Å, 1 U at 2.15 Å and 1 Pb at 2.58 Å"}, "shortest_distances_of_other_pairs_Å": {"U–Nb": 3.25}, "lowest_mixture_of_other_formulas": [{"formula": "Pb3Nb4O13", "space_group": "Pmma", "share_of_atoms": 0.556, "formation_energy_eV_per_atom": -2.583, "structure_is_from": "the Materials Project"}, {"formula": "U2O5", "space_group": "C2/c", "share_of_atoms": 0.259, "formation_energy_eV_per_atom": -3.477, "structure_is_by_analogy": true}, {"formula": "Pb3U4O13", "space_group": "Pmma", "share_of_atoms": 0.185, "formation_energy_eV_per_atom": -2.871, "structure_is_by_analogy": true}], "energy_above_that_mixture_meV_per_atom": 49}, "structure": {"cell": {"a": 5.624, "c": 10.285}, "sites": [["Pb", "2b", 0, 0, 0], ["U", "2c", "1/3", "2/3", 0.25], ["Nb", "2d", "2/3", "1/3", 0.25], ["O", "12i", 0.0202, 0.3842, 0.6449]], "relaxed_in": "r²SCAN+U (U = 1 eV on uranium)", "before_relaxation": {"source": "a calculated one from the Alexandria database", "space_group": "P-31c", "cell": {"a": 5.655, "c": 10.501}, "sites": [["Pb", "2b", 0, 0, 0], ["U", "2c", "1/3", "2/3", 0.25], ["Nb", "2d", "2/3", "1/3", 0.25], ["O", "12i", 0.0169, 0.3817, 0.6456]]}}, "notes_on_the_results": {"notes": ["The lowest orders that were compared lie within 1 meV per magnetic atom of each other, so in this method the crystal would order only below about 10 K, if at all, unless other pairs of spins couple more strongly.", "Through its 6 O, Pb shares corners with 6 U and 6 Nb. Through its 6 O, U shares edges with 3 Nb, and corners with 6 Pb. Through its 6 O, Nb shares edges with 3 U, and corners with 6 Pb.", "The formation energy is relative to fcc Pb, uranium's fitted energy, bcc Nb and O₂'s fitted energy.", "The magnetic order is undecided, since the lowest states are too close to rank with confidence.", "The gap depends on the order: in r²SCAN+U and on the same k-points, another state, with opposed spins and no net moment, has a gap that is 0.10 eV wider.", "Occupations of the f shells' natural orbitals, out of 1 for each spin, with U = 1 eV on uranium: U, majority 0.99, 0.26, 0.20 × 2, 0.09, 0.07 × 2 and minority 0.20, 0.15 × 2, 0.08, 0.07 × 2, 0.01. These 5f orbitals are found without spin–orbit coupling, which would mix them, so the real states are combinations of them.", "The electrons with a U may settle in several states, and this is the lowest that a search found in this cell.", "The band gap is indirect, from Γ to M. Both edges of the gap belong to the majority spin. The least direct gap within one spin lies at M."]}, "run_times": {"relaxation_and_ground_state": ["The learned potential PET-OMat, first guess at the structure, which DFT may not use (18 atoms): 7 s on 4 vCPUs (AMD EPYC).", "r²SCAN+U single point, 6 runs (18 atoms): from 8 s (32 k-points, light settings) to 39 s (48 k-points, spin-polarised) on 4 vCPUs, summing to 2.6 min.", "r²SCAN+U single point, 4 runs (36 atoms, 16 k-points, spin-polarised, light settings): 11 to 23 s each on 16 vCPUs (Intel Xeon), summing to 77 s.", "r²SCAN+U search for the lowest filling of the orbitals, 2 runs (18 atoms, 12 k-points, spin-polarised, light settings): 16 to 21 s each on 4 vCPUs.", "r²SCAN+U relaxation, 3 runs (18 atoms, spin-polarised): from 41 s to 79 s (both of those: 196 k-points, 2 steps) on 16 vCPUs (Intel Xeon), summing to 3.2 min.", "r²SCAN+U single point with band energies, 2 runs (18 atoms, 196 k-points, spin-polarised): 26 s (bands at 9 k-points) and 40 s (bands at 36 k-points) on 16 vCPUs (Intel Xeon).", "r²SCAN+U single point with band energies (18 atoms, 32 k-points, bands at 10 k-points, spin-polarised): 43 s on 4 vCPUs (Intel Xeon).", "r²SCAN+U+SOC single point with band energies, 2 runs (18 atoms, 32 k-points): 59 s (bands at 10 k-points) and 4.2 min (with a search for the band edges over many further k-points) on 16 vCPUs (Intel Xeon).", "Together these used 3.1 vCPU-hours."]}}